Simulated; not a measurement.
{"material": "amorphous La₃₉Ti₃₇Si₂₄ oxide", "nominal_atomic_percent": {"La": 13.9, "O": 64.35, "Si": 8.56, "Ti": 13.19}, "how_its_cells_were_made": "The learned potential PET-MAD-S 1.6 cooled 6 melts of about 100 atoms (starting temperature 3900 to 4300 K) at 85 to 94 K/ps, with its pressure corrected to DFT's, to 45% of their starting temperature, and then to 300 K in a few ps. VASP, in r²SCAN+rVV10 without spin, then relaxed each glass's atoms and volume at 0 K. Springs kept the hot anions from pairing. So fast a quench leaves more disorder than a real glass has, and the composition may really crystallise or unmix.", "cell": "Number 6 of 6. One cell's values scatter about the glass's.", "atoms_in_the_cell": {"La": 14, "O": 65, "Si": 9, "Ti": 13}, "structure": {"method": "A learned potential's quench, last relaxed in r²SCAN+rVV10 by our DFT code.", "cubic_cell_side_angstrom": 11.097, "positions_angstrom": {"La": [[4.92, 1.98, 2.79], [0.14, 5.53, 10.62], [2.96, 0.37, 6.57], [6.18, 9.65, 8.62], [6.74, 6.23, 6.33], [8.93, 8.08, 1.75], [7.92, 3.55, 3.9], [6.52, 1.75, 6.86], [3.6, 10.32, 0.53], [3.55, 3.18, 9.92], [10.83, 1.93, 9.29], [5.98, 10.08, 4.59], [10.88, 6.06, 4.2], [3.23, 7.51, 4.47]], "O": [[7.91, 10.97, 7.55], [2.5, 8.76, 2.31], [8.99, 1.94, 2.18], [2.29, 0.35, 2.24], [4.4, 5.82, 2.88], [9.78, 9.25, 6.65], [5.25, 10.87, 6.67], [3.48, 2.21, 4.8], [6.8, 1.04, 0.72], [0.45, 2.38, 2.29], [2.23, 6.57, 0.76], [10.7, 10.54, 3.0], [1.92, 4.02, 0.53], [4.47, 5.09, 8.17], [4.27, 2.58, 7.58], [11.06, 8.06, 9.39], [3.29, 10.0, 4.59], [3.01, 3.31, 2.57], [1.99, 5.47, 3.48], [5.53, 4.14, 5.84], [8.66, 6.44, 7.85], [5.5, 7.99, 3.58], [4.37, 4.89, 0.37], [3.86, 1.69, 0.61], [8.93, 5.04, 5.48], [0.79, 3.4, 4.96], [6.57, 1.53, 4.48], [2.32, 6.92, 8.43], [1.87, 10.0, 8.11], [3.92, 8.67, 9.32], [7.25, 5.3, 10.26], [7.32, 8.5, 5.97], [10.11, 10.51, 9.05], [6.14, 3.18, 10.39], [1.12, 8.5, 4.45], [10.45, 3.24, 7.07], [0.11, 7.4, 1.8], [1.71, 8.97, 11.05], [1.49, 2.11, 7.2], [9.88, 9.5, 0.34], [9.83, 4.42, 2.65], [9.18, 6.77, 10.88], [10.22, 3.37, 0.22], [4.48, 7.45, 6.6], [9.32, 7.84, 4.31], [6.45, 3.72, 2.01], [5.29, 10.76, 2.29], [8.16, 1.93, 9.63], [1.52, 1.45, 10.68], [1.37, 4.09, 8.91], [2.89, 4.5, 6.15], [5.72, 0.81, 9.34], [0.19, 5.6, 6.66], [7.86, 10.26, 2.21], [6.11, 9.66, 0.09], [9.67, 4.41, 9.12], [8.37, 8.75, 9.38], [8.47, 10.35, 4.67], [6.57, 6.51, 1.48], [9.6, 1.69, 4.63], [6.2, 7.22, 8.75], [1.08, 0.41, 5.02], [6.88, 5.79, 3.98], [10.32, 0.77, 7.08], [7.57, 3.9, 7.64]], "Si": [[5.87, 6.52, 2.97], [9.47, 10.59, 7.52], [10.16, 3.04, 1.79], [4.32, 4.06, 6.89], [1.54, 7.97, 1.26], [6.68, 1.63, 10.33], [6.59, 10.62, 1.28], [9.91, 9.12, 9.91], [8.79, 8.91, 5.39]], "Ti": [[7.97, 6.92, 9.45], [4.15, 7.04, 8.32], [9.65, 4.93, 7.14], [9.26, 0.31, 3.26], [1.93, 1.92, 1.31], [2.92, 5.08, 1.7], [1.83, 8.58, 9.11], [1.2, 3.96, 7.13], [1.59, 10.13, 3.77], [7.96, 3.82, 9.36], [2.47, 3.62, 4.37], [6.14, 4.82, 0.64], [11.07, 1.74, 5.67]]}}, "density": {"method": "The volume that VASP's r²SCAN+rVV10 gave after the learned potential's quench.", "known_error": "It was 4% from the measured density (root mean square) in 45 oxide glasses and dense films.", "g_per_cm3": 4.69}, "thermal_conductivity": {"method": "Calculated by the harmonic theory of Allen and Feldman, in r²SCAN+rVV10 without spin, by our plane-wave PAW DFT code. That relaxed the cell's atoms again at its volume, to 0.003 eV/Å, and found its force constants by perturbation theory, at 500 eV and Γ. They were interpolated to 4×4×4 wavevectors, with the long-ranged forces of the Born charges. A mode's diffusivity sums its couplings to the others by the heat flux, and we gave that sum's delta function a Gaussian's standard deviation of 1.1 meV, which is four spacings of the lower half of the modes. The modes have Bose–Einstein statistics, and the structure is frozen at every temperature. Anharmonicity, the long free paths of sound waves, any electrons' heat and a film's interfaces are left out.", "known_error": "It usually reads low, and it failed its check on films. For about 55 bulk oxide glasses at room temperature, it gave a median 0.8 of the measured value, and 0.65 to 1.1 for eight in ten. About a quarter of those were measured as diffusivities, which we multiplied by our own heat capacities. For 19 oxide and nitride films the median was 0.8 too, but that range was 0.5 to 1.6, and it predicted the changes between one laboratory's films no better than assuming none. In–Zn and In–Ga–Zn oxides read 0.45 to 0.75, and no oxide of Hf or Zr could be checked. Other temperatures are nearly unchecked, and the cold values can be much lower still, as Si₃N₄'s was at 100 K.", "at_300_k_w_per_m_k": 0.731, "along_x_y_and_z_at_300_k_w_per_m_k": [0.738, 0.712, 0.742], "by_temperature_w_per_m_k": {"100 K": 0.374, "150 K": 0.513, "200 K": 0.611, "250 K": 0.681, "300 K": 0.731, "400 K": 0.794, "500 K": 0.83, "600 K": 0.852}}, "dielectric_response": {"method": "Perturbation theory in r²SCAN+rVV10 by our DFT code, on a shifted 2×2×2 mesh, with the ions' part from the harmonic modes at Γ. One soft mode can dominate that part in a cell.", "known_error": "These weren't themselves checked against measurements. In 356 oxide cells both constants were a median 2% above those of a method in VASP, whose static constant erred by about 25% against measured oxides. That one was 1.6 to 1.8 times too high for five of nine films with much La or Zr, and only 0.4 to 0.6 of the four highest measured constants, those of Nb₂O₅, SrTa₂O₆, LaLuO₃ and a bismuth borate.", "electronic_dielectric_constant": 3.99, "static_dielectric_constant": 17.5, "mean_born_charges_e": {"La": 4.23, "O": -2.28, "Si": 3.41, "Ti": 4.48}}, "run_times": ["r²SCAN+rVV10 relaxation, perturbation theory with a field and Allen–Feldman sums in our DFT code (101 atoms): 561 s on 16 vCPUs (AMD EPYC)."]}